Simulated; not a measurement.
{"formula": "Ho4Ni2InGe4", "space_group": "C2/m", "property": "electric field gradients and quadrupole couplings", "method": {"name": "r²SCAN", "program": "our DFT code", "known_error": "In our tests on 74 crystals, 83 quadrupole couplings of various elements lay typically 10% from the measured ones, and within 25% four times in five, though small ones can be far off."}, "notes": ["The gradients are for atoms at rest. Vzz is the tensor's principal value of largest size. A coupling is the size of eQVzz/h, for the isotope's tabulated quadrupole moment Q (Stone, IAEA, INDC(NDS)-0833, 2021). A site's number counts its element's sites in the structure's order.", "Spin–orbit coupling is left out, which can move the gradients at and beside In. In our tests it moved some heavy elements' by next to nothing, and Bi's in Bi₂Se₃ by over half.", "The gradient at Ni is less sure than the known error says. In our repeats of gradients over 0.3 × 10²¹ V/m² that passed our other checks, our DFT code's and VASP's sizes differed by over a quarter at 17 of 48 sites of Ni and 12 of 44 of Ir, against 4% of all others.", "In our tests on five metals of lanthanides with 4f in the core, each relaxed in both codes, our DFT code's and VASP's gradients at atoms other than the lanthanide and Pt differed by up to a quarter, and small ones and their asymmetries by more.", "Any hyperfine field from the 4f moments of Ho is left out.", "The remaining notes are on the crystal's structure and ground state.", "Ho is calculated as trivalent, with its 4f electrons held in the core, so their moment and levels are left out. Its PAW file is pslibrary's, regenerated with an added f projector that was set by agreement with VASP."], "caution": "Some of these results are doubtful; see the notes after them.", "values": {"sites": {"Ho1": {"Vzz_1e21_V_per_m2": null}, "Ho2": {"Vzz_1e21_V_per_m2": null}, "Ni": {"Vzz_1e21_V_per_m2": -2.64, "asymmetry": 0.53, "isotope": "61Ni", "quadrupole_coupling_size_MHz": 10.4, "highest_NQR_line_MHz": 5.42}, "In": {"Vzz_1e21_V_per_m2": -7.89, "asymmetry": 0.49, "Vzz_axis": "along b", "isotope": "115In", "quadrupole_coupling_size_MHz": 147, "highest_NQR_line_MHz": 24.1}, "Ge1": {"Vzz_1e21_V_per_m2": -8.49, "asymmetry": 0.7, "isotope": "73Ge", "quadrupole_coupling_size_MHz": 40.2, "highest_NQR_line_MHz": 6.43}, "Ge2": {"Vzz_1e21_V_per_m2": 9.44, "asymmetry": 0.19, "isotope": "73Ge", "quadrupole_coupling_size_MHz": 44.8, "highest_NQR_line_MHz": 7.44}}}, "structure": {"cell": {"a": 15.366, "b": 4.201, "c": 6.98, "beta": 108.72}, "sites": [["Ho", "4i", 0.3444, 0, 0.0618], ["Ho", "4i", 0.407, 0, 0.6074], ["Ni", "4i", 0.2158, 0, 0.6485], ["In", "2a", 0, 0, 0], ["Ge", "4i", 0.0646, 0, 0.6627], ["Ge", "4i", 0.2048, 0, 0.2749]], "relaxed_in": "r²SCAN", "starting_structure": "a measured one from the Crystallography Open Database"}, "ground_state": {"method": "r²SCAN", "program": "our DFT code", "energy_above_hull_meV_per_atom": 0, "magnetic_order_without_4f_moments": "none"}, "notes_on_the_results": {"notes": ["In 10²¹ V/m², Vzz comes out as −12.4 (asymmetry 0.60) at Ho1 and +7.65 (asymmetry 0.48) at Ho2. That isn't given as a value, since the 4f electrons are frozen as a round shell, which leaves out their own gradient.", "By Löwdin's projections, In's p orbital along the axis of Vzz holds 0.89 electrons, and the two across it 0.66 each on average. These counts move charge from anions to cations, so they compare only between sites with like neighbours, and to about 0.03 electron. In our tests such counts followed large changes of a gradient, but not always those of about 10%.", "At Ni, Ge1 and Ge2, a coarser mesh of k-points may change the gradient by up to a quarter, or by 0.04 × 10²¹ V/m² where it is small."]}, "run_times": {"this_property": ["Our DFT code, r²SCAN single point with electric field gradients, 2 runs (11 atoms): 15 s (432 k-points) and 35 s (972 k-points) on 16 vCPUs (AMD EPYC).", "Our DFT code, r²SCAN single point (11 atoms, 432 k-points): 31 s on 16 vCPUs (AMD EPYC).", "Together these used 22 vCPU-minutes."]}}